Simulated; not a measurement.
{"formula": "Rb2K2F5", "space_group": "Cmce", "property": "relaxed structure and formation energy", "method": {"name": "r²SCAN", "program": "dft", "known_error": "On oxides and halides in our tests, it missed measured formation enthalpies by 0.07 eV per atom and volumes by 1% on average. Its competing phases and elements may have used any of our builds. Put on one zero, their energies agreed within 0.13 meV per atom in nine of ten, but about one magnetic run in fifty ended in another state."}, "notes": ["A learned potential took the relaxation's first steps, and DFT finished it. No distortion of lower symmetry was looked for, except any that an order of spins or orbitals brings, so the crystal may be unstable against one.", "The hull is built from a list of measured and predicted phases of these elements, in the same method. Most of those were relaxed by a learned potential and then loosely by DFT, which in a few left the potential's cell as it was.", "The states at the Fermi level are averaged over about 0.1 eV.", "A label such as F1 counts that element's sites, in the structure's order.", "The formation energy is relative to bcc Rb, bcc K and F₂ molecules.", "Our list of phases has no other structure of this formula, so none was compared.", "r²SCAN can give a metal moments that are too large, or that the real one lacks, and can choose the wrong order."], "caution": "Some of these results are doubtful; see the notes after them.", "structure": {"cell": {"a": 13.905, "b": 7.055, "c": 7.077}, "sites": [["Rb", "8d", 0.1939, 0, 0], ["K", "8f", 0, 0.1633, 0.3367], ["F", "4a", 0, 0, 0], ["F", "16g", 0.1293, 0.1346, 0.6346]], "relaxed_in": "r²SCAN", "before_relaxation": {"source": "a calculated one from the Alexandria database", "space_group": "Cmce", "cell": {"a": 13.979, "b": 7.255, "c": 7.293}, "sites": [["Rb", "8d", 0.1961, 0, 0], ["K", "8f", 0, 0.1622, 0.3376], ["F", "4a", 0, 0, 0], ["F", "16g", 0.13, 0.141, 0.6397]]}}, "values": {"formation_energy_eV_per_atom": -2.564, "energy_above_hull_meV_per_atom": 55, "cohesive_energy_eV_per_atom": 3.41, "band_gap_eV": 0.0, "states_at_fermi_level_per_eV_per_atom": 1.17, "unenhanced_sommerfeld_coefficient_mJ_per_K2_per_mol_of_atoms": 2.77, "density_g_per_cm3": 3.29, "volume_Å3_per_atom": 19.29, "magnetic_order": "ferromagnetic", "kind_of_order_is_decided_in_this_method": false, "net_moment_μB_per_formula_unit": 1.0, "dimensions_of_bonding": 3, "is_polar": false, "nearest_neighbours_Å": {"K–F": 2.64, "F–F": 2.69, "Rb–F": 2.7}, "neighbours": {"Rb": "7 F at 2.70 to 2.90 Å", "K": "8 F at 2.64 to 2.78 Å", "F1": "4 K (2 at 2.64 and 2 at 2.65 Å) and 2 Rb at 2.70 Å", "F2": "1 F at 2.69 Å, 3 K (1 at 2.70, 1 at 2.77 and 1 at 2.78 Å) and 3 Rb (1 at 2.80, 1 at 2.89 and 1 at 2.90 Å)"}, "shortest_distances_of_other_pairs_Å": {"K–K": 3.26, "Rb–K": 3.77, "Rb–Rb": 3.86}, "lowest_mixture_of_other_formulas": [{"formula": "KF", "space_group": "Fm-3m", "share_of_atoms": 0.444, "formation_energy_eV_per_atom": -2.929, "structure_is_from": "the Materials Project"}, {"formula": "RbF2", "space_group": "I4/mmm", "share_of_atoms": 0.333, "formation_energy_eV_per_atom": -2.038, "structure_is_from": "Alexandria"}, {"formula": "RbF", "space_group": "Fm-3m", "share_of_atoms": 0.222, "formation_energy_eV_per_atom": -2.87, "structure_is_from": "the Materials Project"}], "energy_above_that_mixture_meV_per_atom": 55}, "notes_on_the_results": {"notes": ["The magnetic order is undecided, since the lowest states are too close to rank with confidence.", "The crystal's carriers and moments are those of holes in its anions' p bands. A functional without exact exchange spreads such holes too far, and so can a hybrid on the same symmetric structure. A real crystal would probably trap them, on single anions or in bonds between two, and not be a magnetic metal."]}, "run_times": {"relaxation_and_ground_state": ["The learned potential PET-MAD, first guess at the structure, which DFT may not use (18 atoms): 17 s on 4 vCPUs (Intel Xeon).", "r²SCAN single point, 2 runs (18 atoms): 25 s (36 k-points, spin-polarised) and 33 s (96 k-points, light settings) on 4 vCPUs (Intel Xeon).", "r²SCAN single point, 43 runs (spin-polarised): from 13 s (36 atoms, 48 k-points, light settings) to 2.2 min (18 atoms, 300 k-points) on 16 vCPUs (Intel Xeon), summing to 26 min.", "r²SCAN relaxation (18 atoms, 144 k-points, spin-polarised, 6 steps): 50 s on 16 vCPUs (Intel Xeon).", "r²SCAN single point with band energies, 2 runs (18 atoms, 300 k-points, spin-polarised): 32 s (bands at 10 k-points) and 60 s (bands at 127 k-points) on 16 vCPUs (Intel Xeon).", "Together these used 7.8 vCPU-hours."]}}